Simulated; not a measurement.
{"formula": "Sc6Ni5Ir", "space_group": "Cmmm", "property": "Bader charges", "method": {"name": "r²SCAN, with Bader's analysis of the density", "program": "our DFT code", "known_error": "In our tests on over 100 crystals, our DFT code's and VASP's mean charges of an element differed by 0.01 e in the median, and by about 0.3 e at most, in perchlorates, where our DFT code's match a calculation with all the electrons."}, "notes": ["Sites are numbered by element in the order of the structure's list, and are given only where an element's atoms differ by 0.05 e or more.", "A Bader charge is not an oxidation state: in a salt it's usually smaller, and in an alloy it also counts how the atoms share the space.", "Our own script averages the atoms' charges, and gives any maximum of the density on a bond between two like atoms of a non-metal or metalloid to those atoms.", "Electrons between the atoms, as in an electride, count as an atom's unless the density has a maximum there.", "The values leave out spin–orbit coupling."], "structure": {"cell": {"a": 4.475, "b": 13.419, "c": 6.31}, "sites": [["Sc", "4k", 0, 0, 0.2476], ["Sc", "8n", 0, 0.3323, 0.2488], ["Ni", "2b", 0.5, 0, 0], ["Ni", "4i", 0, 0.1656, 0], ["Ni", "4j", 0, 0.1662, 0.5], ["Ir", "2c", 0.5, 0, 0.5]], "relaxed_in": "r²SCAN", "starting_structure": "a calculated one from the Alexandria database"}, "values": {"mean_charges_e": {"Sc": 1.51, "Ni": -1.38, "Ir": -2.18}, "charges_of_unlike_sites_e": {"Ni1": -1.28, "Ni2": -1.52, "Ni3": -1.29}, "mean_basin_volumes_Å3": {"Sc": 10.6, "Ni": 19.9, "Ir": 26.4}}, "ground_state": {"method": "r²SCAN", "program": "our DFT code", "energy_above_hull_meV_per_atom": 5, "magnetic_order": "none"}, "run_times": {"this_property": ["Our DFT code, r²SCAN single point with Bader charges (12 atoms, 480 k-points): 19 s on 16 vCPUs (AMD EPYC)."]}}